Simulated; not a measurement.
{"formula": "Cu2ZnSnS4", "space_group": "I-4", "property": "point defect", "of": {"defect": "Zn on Sn's site"}, "method": {"name": "r²SCAN supercell at one k-point, searched from several starting structures in PBEsol, corrected for its size, and set against HSE06's band edges", "program": "VASP 6.6.1, with our DFT code for the band edges and the permittivity, and pydefect 0.10.1 for the correction", "known_error": "This sort of defect wasn't checked systematically, but donors' levels deeper than 0.1 eV were 0.4 eV from measured ones on average, and anion vacancies' 0.6 eV; formation energies were 0.5 eV off for Schottky and Frenkel pairs, nearly all in halides, and a like calculation of neutral oxygen vacancies was 0.8 eV off."}, "notes": ["The remaining notes are on the crystal's structure and ground state.", "r²SCAN puts Cu's and Ag's filled d levels too high, so such a compound's gap is typically 0.6 to 1.1 eV too narrow, and can close."], "caution": "Some of these results are doubtful; see the notes after them.", "structure": {"cell": {"a": 5.414, "c": 10.823}, "sites": [["Cu", "2a", 0, 0, 0], ["Cu", "2c", 0, 0.5, 0.25], ["Zn", "2b", 0, 0, 0.5], ["Sn", "2d", 0, 0.5, 0.75], ["S", "8g", 0.2422, 0.2642, 0.3791]], "relaxed_in": "r²SCAN", "starting_structure": "a measured one from the Crystallography Open Database"}, "values": {"host_band_gap_eV": 1.31, "stable_charges": [0, -1, -2], "transition_levels": [{"charges": "0/-1", "above_valence_band_eV": 0.06, "below_conduction_band_eV": 1.25, "kind": "probably a shallow acceptor"}, {"charges": "-1/-2", "above_valence_band_eV": 0.43, "below_conduction_band_eV": 0.88}], "formation_energy_with_fermi_level_at_valence_band_top_eV": {"0": 2.23, "-1": 2.29, "-2": 2.72}, "formation_energy_with_fermi_level_in_mid_gap_eV": 1.41, "growth_for_these_energies": {"favours_the_defect": "most", "chemical_potentials_from_elements_at_0_K_eV": {"Zn": -1.46, "Sn": -0.47}, "in_equilibrium_with": ["solid ZnS from the Materials Project", "solid Cu₃SnS₄ from Alexandria"]}, "unpaired_electrons": {"0": 0, "-1": 1, "-2": 0}}, "ground_state": {"method": "r²SCAN", "program": "our DFT code", "energy_above_hull_meV_per_atom": 2, "magnetic_order": "none"}, "notes_on_the_results": {"notes": ["Charges from +2 to −2 were calculated, in a supercell of 48 atoms whose images lie 10.1 Å apart. There, at one mean-value k-point, away from Γ, VASP relaxed twelve defect structures with PBEsol, and then, with r²SCAN, the best at each charge that the defect held. A relaxation stops, often at its first step in the second functional, once it is predicted to gain under 4 meV more in the first or 8 meV in the second, and that gain is counted. One that runs out of steps may have up to 50 meV left. The size correction (after Kumagai and Oba) uses a static permittivity of 10.8 to 11.3 by axis, from our DFT code's perturbation theory with r²SCAN. That functional gives this crystal a direct gap of only 0.48 eV, so the permittivity is a rough one, from a coarse k-mesh that avoids the points of high symmetry.", "Aligned by the mean electrostatic potential, HSE06's valence-band top lies 0.68 eV below r²SCAN's, and its conduction-band bottom 0.13 eV above r²SCAN's, whose gap is 0.49 eV with the supercell's settings. These values leave out spin–orbit coupling, which hardly changes the ground state's gap. Unless it is said below, a deep level stays put while those edges move, so its depth changes by that edge's shift.", "At a charge of 0 and −1 the hole has a wide orbital made of the band's own states, so that hole's energy is counted from the valence-band top, and moves with it from r²SCAN to HSE06.", "At a charge of −2, it has 4 S at 2.34 Å, where Sn had 4 S at 2.44 Å. At a charge of −1, with one unpaired electron, it has 4 S at 2.34 Å, where Sn had 4 S at 2.44 Å. At a charge of 0, it has 4 S at 2.33 to 2.36 Å, where Sn had 4 S at 2.44 Å.", "These energies put the crystal 2 meV per atom above its competing phases of other formulas, which is within the functional's error, so it is taken as level with them, which narrows the chemical potentials' range or fixes them.", "The following capture's numbers are only for information, and aren't settled, since a carrier has a wide orbital, which so small a cell confines. At a charge of −1 the defect can capture an electron from the conduction-band bottom, which frees 0.88 eV. The atoms then move, by 0.6 amu^½ Å in mass-weighted distance, and give 0.07 eV to phonons, so the emission peaks at 0.82 eV. Of that relaxation, 0.05 eV is the correction for the cell's size, mostly for the ions' polarisation beyond it. The motion and its forces are only those within the cell. They relax too little within the cell for the phonons' energy to be told from noise, but by a classical estimate the band is 0.14 eV wide at half its height at 300 K. As it came, that energy is 27 meV, for a Huang–Rhys factor of 2.4, which is only for information. The two states' parabolas cross 2.5 eV up, which is the classical barrier to capture without light. Any error in HSE06's gap passes into these energies.", "The level (0/−1) is probably shallow, since nearly all of its depth is the correction for the cell's size. Only the nearest neighbours are listed, so longer bonds may be left out."]}, "run_times": {"this_property": ["Our DFT code, HSE06 single point with band energies (8 atoms, 5×5×5 k-mesh, bands at 1 k-point): 61 s on 16 vCPUs (AMD EPYC).", "Our DFT code, r²SCAN single point with band energies (8 atoms, 128 k-points, bands at 4 k-points): 10 s on 4 vCPUs (AMD EPYC).", "Our DFT code, r²SCAN DFPT permittivity and Born charges with their ground state (8 atoms, 4×4×4 k-mesh): 4.4 min on 4 vCPUs (AMD EPYC).", "Our DFT code, r²SCAN DFPT Γ-point phonons with their ground state (8 atoms, 4×4×4 k-mesh): 4.3 min on 16 vCPUs (AMD EPYC).", "pydefect, finite-size charge corrections, 12 runs: 2 to 4 s each on 4 vCPUs, summing to 36 s.", "Its runs, timed or not, include those on the perfect crystal, and any on an element, but not those behind its hull of competing phases."]}}